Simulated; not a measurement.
{"formula": "WMo3Se4S4", "space_group": "P3m1", "property": "orbital make-up of the electronic states", "method": {"name": "r²SCAN+rVV10, with Löwdin's projections of the states", "program": "our DFT code", "known_error": "In our tests on 61 crystals, our DFT code and VASP agreed within 0.05 eV on a centre and 1 point on a share nine times in ten, but another choice of orbitals often changes a share by 10 to 60% of itself, and typically moves a centre by 0.1 eV, or by 0.3 for an early metal's d and 0.7 for a metal's p."}, "notes": ["Our DFT code projects the states on free atoms' orbitals, made orthogonal by Löwdin's method, and our own script averages over energy, so counts and shares are approximate.", "A shell's centre is the mean energy of the middle 80% of its filled states, over all its element's atoms, and its marks are the means around their 10% and 90% points. Its count includes its share of the bonds, so a formally empty shell has one too.", "Energies are from the valence-band top, and states are counted down to −17 eV. A shell may have gaps between its marks, so its centre is a mean and needn't be a level. Weight in a distant band can pull a mark far out, and the centre too.", "The shares of the highest filled and the lowest empty state are means over any states that are degenerate with them. Those within 0.3 eV can differ, since a flatter band nearby can outweigh that state.", "The rest of the states lies in shells that aren't named, such as most elements' outer s, or in no orbital, as between the atoms. Most metals' empty p shells aren't projected on, so their neighbours' counts and shares take in part of that weight.", "These states are calculated without spin–orbit coupling, which would split Se 4p and W 5d.", "The remaining notes are on the crystal's structure and ground state.", "With spin–orbit coupling a gap in r²SCAN+rVV10 is usually too narrow, so it needn't be nearer the real one than the gap without."], "caution": "The crystal's structure or ground state is in some doubt; see the notes after the results.", "values": {"filled_shells": {"W 5d": {"electrons_per_atom": 5.0, "centre_eV": -3.0, "lower_mark_eV": null, "upper_mark_eV": -0.7}, "Mo 4d": {"electrons_per_atom": 5.2, "centre_eV": -3.51, "lower_mark_eV": null, "upper_mark_eV": -1.1}, "Se 4p": {"electrons_per_atom": 4.2, "centre_eV": -3.48, "lower_mark_eV": -5.9, "upper_mark_eV": -1.2}, "S 3p": {"electrons_per_atom": 4.3, "centre_eV": -4.09, "lower_mark_eV": -6.3, "upper_mark_eV": -2.0}}, "shares_within_0.3_eV_of_the_valence_band_top_percent": {"W 5d": 45, "Mo 4d": 23, "Se 4p": 21, "S 3p": 6, "the rest": 5}, "shares_within_0.3_eV_of_the_conduction_band_bottom_percent": {"Mo 4d": 81, "S 3p": 13, "the rest": 6}, "shares_of_the_highest_filled_state_percent": {"Mo 4d": 35, "W 5d": 27, "Se 4p": 18, "S 3p": 13, "the rest": 7}, "shares_of_the_lowest_empty_state_percent": {"Mo 4d": 82, "S 3p": 11, "the rest": 7}}, "structure": {"cell": {"a": 3.236, "c": 25.564}, "sites": [["W", "1a", 0, 0, 0], ["Mo", "1a", 0, 0, 0.4912], ["Mo", "1b", "1/3", "2/3", 0.25], ["Mo", "1b", "1/3", "2/3", 0.7409], ["Se", "1a", 0, 0, 0.6751], ["Se", "1a", 0, 0, 0.8067], ["Se", "1b", "1/3", "2/3", 0.0661], ["Se", "1b", "1/3", "2/3", 0.9339], ["S", "1a", 0, 0, 0.1899], ["S", "1a", 0, 0, 0.3101], ["S", "1b", "1/3", "2/3", 0.4311], ["S", "1b", "1/3", "2/3", 0.5513]], "relaxed_in": "r²SCAN+rVV10", "starting_structure": "a calculated one from the Alexandria database"}, "ground_state": {"method": "r²SCAN+rVV10", "program": "our DFT code", "energy_above_hull_meV_per_atom": 29, "magnetic_order": "none"}, "notes_on_the_results": {"notes": ["Part of W 5d lies far down, among the s bands, which pull its lower mark down to −8.1 eV, so that isn't given as a value.", "Part of Mo 4d lies far down, among the s bands, which pull its lower mark down to −8.5 eV, so that isn't given as a value.", "The remaining notes are on the crystal's structure and ground state.", "Another structure of this formula, one from the Materials Project in space group P3m1 too but with its atoms arranged differently, lies 15 meV per atom below the crystal.", "At its size, the gap in r²SCAN+rVV10 is typically 20 to 40% too narrow, by our tests, and can be under half the real one."]}, "run_times": {"this_property": ["Our DFT code, r²SCAN+rVV10 single point with density of states (12 atoms, 300 k-points, 1,200-point k-mesh for the density of states): 37 s on 16 vCPUs (AMD EPYC)."]}}